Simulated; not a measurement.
{"formula": "Rb3Ac2ScS6", "space_group": "C2/m", "property": "Bader charges", "method": {"name": "r²SCAN+rVV10, with Bader's analysis of the density", "program": "our DFT code", "known_error": "In our tests on over 100 crystals, our DFT code's and VASP's mean charges of an element differed by 0.01 e in the median, and by about 0.3 e at most, in perchlorates, where our DFT code's match a calculation with all the electrons."}, "notes": ["A Bader charge is not an oxidation state: in a salt it's usually smaller, and in an alloy it also counts how the atoms share the space.", "Our own script averages the atoms' charges, and gives any maximum of the density on a bond between two like atoms of a non-metal or metalloid to those atoms.", "The values leave out spin–orbit coupling.", "The remaining notes are on the crystal's structure and ground state.", "The gap in r²SCAN+rVV10 is typically 20 to 30% too narrow, by our tests."], "values": {"mean_charges_e": {"Rb": 0.8, "Sc": 1.92, "Ac": 2.05, "S": -1.4}, "mean_basin_volumes_Å3": {"Rb": 28.5, "Sc": 10.9, "Ac": 25.0, "S": 34.9}}, "structure": {"cell": {"a": 7.347, "b": 12.721, "c": 8.003, "beta": 107.88}, "sites": [["Rb", "2a", 0, 0, 0], ["Rb", "4g", 0, 0.3309, 0], ["Sc", "2d", 0, 0.5, 0.5], ["Ac", "4h", 0, 0.1664, 0.5], ["S", "4i", 0.2646, 0, 0.6982], ["S", "8j", 0.217, 0.3489, 0.6977]], "relaxed_in": "r²SCAN+rVV10", "starting_structure": "a calculated one from the Alexandria database"}, "ground_state": {"method": "r²SCAN+rVV10", "program": "our DFT code", "energy_above_hull_meV_per_atom": 42, "magnetic_order": "none"}, "run_times": {"this_property": ["Our DFT code, r²SCAN+rVV10 single point with Bader charges (12 atoms, 5×5×5 k-mesh): 24 s on 16 vCPUs (Intel Xeon)."]}}